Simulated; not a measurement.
{"formula": "Y3Cu3Ga8", "space_group": "C2/m", "property": "relaxed structure and formation energy", "method": {"name": "r²SCAN", "program": "dft", "known_error": "On alloys and other crystals with few anions or none in our tests, it missed measured formation enthalpies by 0.05 eV per atom and volumes by 1.5% on average. Its competing phases and elements may have used any of our builds. Put on one zero, their energies agreed within 0.13 meV per atom in nine of ten, but about one magnetic run in fifty ended in another state."}, "notes": ["A learned potential took the relaxation's first steps, and DFT finished it. No distortion of lower symmetry was looked for, except any that an order of spins or orbitals brings, so the crystal may be unstable against one.", "The hull is built from a list of measured and predicted phases of these elements, in the same method. Most of those were relaxed by a learned potential and then loosely by DFT, which in a few left the potential's cell as it was.", "In our tests the cohesive energies of 22 transition metals missed by 0.4 eV per atom on average, and a compound carries its elements' errors in proportion.", "The states at the Fermi level are averaged over about 0.1 eV.", "A label such as Y1 counts that element's sites, in the structure's order.", "The formation energy is relative to hcp Y (ferromagnetic in r²SCAN, unlike the real metal; the moments lower that metal by about 40 meV per Y atom), fcc Cu and α-Ga."], "structure": {"cell": {"a": 15.521, "b": 4.173, "c": 9.519, "beta": 127.3}, "sites": [["Y", "2a", 0, 0, 0], ["Y", "4i", 0.3065, 0, 0.3143], ["Cu", "2c", 0, 0, 0.5], ["Cu", "4i", 0.345, 0, 0.7055], ["Ga", "4i", 0.1444, 0, 0.8626], ["Ga", "4i", 0.1487, 0, 0.4234], ["Ga", "4i", 0.3448, 0, 0.9594], ["Ga", "4i", 0.5004, 0, 0.3029]], "relaxed_in": "r²SCAN", "before_relaxation": {"source": "a calculated one from the Alexandria database", "space_group": "C2/m", "cell": {"a": 15.618, "b": 4.241, "c": 9.574, "beta": 127.25}, "sites": [["Y", "2a", 0, 0, 0], ["Y", "4i", 0.3048, 0, 0.3137], ["Cu", "2c", 0, 0, 0.5], ["Cu", "4i", 0.345, 0, 0.7034], ["Ga", "4i", 0.1446, 0, 0.8626], ["Ga", "4i", 0.1471, 0, 0.4223], ["Ga", "4i", 0.3455, 0, 0.9584], ["Ga", "4i", 0.4993, 0, 0.307]]}}, "values": {"formation_energy_eV_per_atom": -0.507, "energy_above_hull_meV_per_atom": 58, "cohesive_energy_eV_per_atom": 3.85, "band_gap_eV": 0.0, "states_at_fermi_level_per_eV_per_atom": 0.35, "unenhanced_sommerfeld_coefficient_mJ_per_K2_per_mol_of_atoms": 0.82, "density_g_per_cm3": 6.87, "volume_Å3_per_atom": 17.51, "magnetic_order": "none", "dimensions_of_bonding": 3, "is_polar": false, "nearest_neighbours_Å": {"Cu–Ga": 2.42, "Ga–Ga": 2.63, "Y–Ga": 2.99}, "neighbours": {"Y1": "8 Ga (4 at 3.03 and 4 at 3.21 Å) and 4 Cu at 3.13 Å", "Y2": "10 Ga at 2.99 to 3.42 Å and 5 Cu (2 at 3.06, 2 at 3.17 and 1 at 3.40 Å)", "Cu1": "8 Ga (2 at 2.75 and 6 at 2.81 Å) and 4 Y at 3.17 Å [cuboctahedron]", "Cu2": "5 Ga (1 at 2.42, 3 at 2.45 and 1 at 2.56 Å) and 4 Y (2 at 3.06 and 2 at 3.13 Å)", "Ga1": "5 Ga (2 at 2.63, 1 at 2.66 and 2 at 2.76 Å), 1 Cu at 2.75 Å and 4 Y (2 at 3.05, 1 at 3.21 and 1 at 3.42 Å) [2 more Ga at 3.40 Å]", "Ga2": "4 Cu (2 at 2.45, 1 at 2.56 and 1 at 2.81 Å), 2 Ga at 2.79 Å and 4 Y (2 at 2.99, 1 at 3.19 and 1 at 3.21 Å)", "Ga3": "1 Cu at 2.42 Å, 4 Ga (2 at 2.63, 1 at 2.64 and 1 at 2.66 Å) and 4 Y (2 at 3.03 and 2 at 3.04 Å)", "Ga4": "3 Cu (1 at 2.45 and 2 at 2.81 Å), 5 Ga (1 at 2.64, 2 at 2.76 and 2 at 2.79 Å) and 2 Y at 3.00 and 3.08 Å"}, "shortest_distances_of_other_pairs_Å": {"Y–Y": 3.79, "Cu–Cu": 3.79}, "lowest_mixture_of_other_formulas": [{"formula": "YCuGa3", "space_group": "I4mm", "share_of_atoms": 0.536, "formation_energy_eV_per_atom": -0.542, "structure_is_by_analogy": true}, {"formula": "Y2Cu3Ga5", "space_group": "Ibam", "share_of_atoms": 0.357, "formation_energy_eV_per_atom": -0.536, "structure_is_from": "Alexandria"}, {"formula": "YGa2", "space_group": "P6/mmm", "share_of_atoms": 0.107, "formation_energy_eV_per_atom": -0.773, "structure_is_from": "the Materials Project"}], "energy_above_that_mixture_meV_per_atom": 58}, "notes_on_the_results": {"notes": ["Another structure of this formula, one built by analogy with a form of Lu₃Cu₃Ga₈, in space group Immm, lies 23 meV per atom below the crystal. That structure has a formation energy of −0.530 eV per atom and 17.3 Å³ per atom, and is listed with 14 atoms in its primitive cell. On its own mesh of k-points, that structure's gap is zero in r²SCAN.", "No lower state came from starting with parallel or opposed spins."]}, "run_times": {"relaxation_and_ground_state": ["The learned potential PET-MAD, first guess at the structure, which DFT may not use (14 atoms): 8 s on 4 vCPUs (AMD EPYC).", "r²SCAN single point, 4 runs (14 atoms): from 8 s (144 k-points, light settings) to 35 s (40 k-points, spin-polarised) on 4 vCPUs, summing to 83 s.", "r²SCAN single point, 11 runs: from 6 s (14 atoms, 135 k-points, spin-polarised, light settings) to 36 s (28 atoms, 72 k-points, spin-polarised, light settings) on 16 vCPUs, summing to 3.7 min.", "r²SCAN relaxation (14 atoms, 160 k-points, 6 steps): 16 s on 16 vCPUs (Intel Xeon).", "r²SCAN single point with band energies (14 atoms, 192 k-points, bands at 258 k-points): 38 s on 16 vCPUs (Intel Xeon).", "Together these used 79 vCPU-minutes."]}}